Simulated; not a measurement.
{"formula": "MgFe4(PO4)4", "space_group": "P1", "property": "altermagnetism and spin splitting", "method": {"name": "r²SCAN+U (U = 2.5 eV on Fe)", "program": "dft", "known_error": "Its classing of a given order agreed with a second analysis for all 137 antiferromagnets in our tests, so it is as sure as the calculated order and structure."}, "notes": ["In the calculated order, spins are parallel out to 4.12 Å, and opposed in all of the Fe2–Fe3 pairs at 4.40 Å and in none of the Fe1–Fe3 pairs at 4.44 Å. An element's sites are numbered as they come in the structure. The real crystal's pattern can be another.", "The remaining notes are on the crystal's structure and ground state.", "In our tests on oxides, the gap in r²SCAN with a U missed measured ones by 0.5 eV on average, and was about as often too wide as too narrow.", "r²SCAN+U can choose the wrong magnetic order, or give one to a crystal that really has none."], "caution": "The crystal's structure or ground state is in some doubt; see the notes after the results.", "structure": {"cell": {"a": 5.056, "b": 6.955, "c": 9.693, "alpha": 87.66, "beta": 84.06, "gamma": 87.51}, "sites": [["Mg", "1a", -0.0198, 0.0016, 0.0116], ["Fe", "1a", 0.1325, 0.5196, 0.5055], ["Fe", "1a", 0.4842, 0.0347, 0.2197], ["Fe", "1a", 0.6108, 0.0107, 0.6626], ["Fe", "1a", 0.905, 0.4915, 0.0433], ["P", "1a", 0.111, 0.7652, 0.7596], ["P", "1a", 0.4665, 0.2574, 0.9267], ["P", "1a", 0.6702, 0.2876, 0.412], ["P", "1a", 0.9911, 0.7523, 0.2567], ["O", "1a", 0.0446, 0.5797, 0.6931], ["O", "1a", 0.0391, 0.7508, 0.9173], ["O", "1a", 0.0211, 0.7486, 0.414], ["O", "1a", 0.102, 0.5628, 0.1973], ["O", "1a", 0.142, 0.929, 0.1876], ["O", "1a", 0.1646, 0.2498, 0.9761], ["O", "1a", 0.4092, 0.7999, 0.7229], ["O", "1a", 0.4951, 0.4618, 0.4624], ["O", "1a", 0.5022, 0.2222, 0.7692], ["O", "1a", 0.557, 0.0971, 0.4791], ["O", "1a", 0.6768, 0.2659, 0.2554], ["O", "1a", 0.5812, 0.446, 0.9574], ["O", "1a", 0.6062, 0.0854, 0.0024], ["O", "1a", 0.7065, 0.7883, 0.2196], ["O", "1a", 0.9481, 0.3076, 0.4595], ["O", "1a", 0.9581, 0.9444, 0.7037]], "relaxed_in": "r²SCAN+U (U = 2.5 eV on Fe)", "starting_structure": "a calculated one from the Materials Project"}, "values": {"is_altermagnet": false, "largest_spin_moment_within_a_sphere_μB": 3.85}, "ground_state": {"method": "r²SCAN+U", "program": "dft", "energy_above_hull_meV_per_atom": 75, "magnetic_order": "antiferromagnetic"}, "notes_on_the_results": {"notes": ["It isn't an altermagnet, since a translation takes one spin's atoms to the other's, which makes the two spins' bands the same at every k-point. None of the orders that were searched is one.", "The remaining notes are on the crystal's structure and ground state.", "The crystal's relaxation moved far from the starting structure."]}}